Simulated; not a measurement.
{"formula": "Ba2TiSnO6", "space_group": "Fm-3m", "property": "point defect", "of": {"defect": "Ti vacancy"}, "method": {"name": "r²SCAN supercell at one k-point, searched from several starting structures in PBEsol, corrected for its size, and set against HSE06's band edges", "program": "VASP 6.6.1, with our DFT code for the band edges and the permittivity, and pydefect 0.10.1 for the correction"}, "notes": ["The remaining notes are on the crystal's structure and ground state.", "In a wide-gap oxide of Ti, V, Nb, Ta, Mo or W, the gap in r²SCAN is typically 0 to 15% below the measured edge of absorption, by our tests."], "caution": "Some of these results are doubtful; see the notes after them.", "values": {"host_band_gap_eV": 4.48, "stable_charges": null, "transition_levels": [{"charges": "+2/+1", "above_valence_band_eV": null, "below_conduction_band_eV": null}, {"charges": "+1/0", "above_valence_band_eV": 1.23, "below_conduction_band_eV": 3.26}, {"charges": "0/-4", "above_valence_band_eV": 1.43, "below_conduction_band_eV": 3.06}], "formation_energy_with_fermi_level_at_valence_band_top_eV": {"+4": 3.15, "+2": null, "+1": 5.32, "0": 6.55, "-1": 8.14, "-2": 10.23, "-4": 12.26}, "formation_energy_with_fermi_level_in_mid_gap_eV": 3.3, "growth_for_these_energies": {"favours_the_defect": "most", "chemical_potentials_from_elements_at_0_K_eV": {"Ti": -8.9}, "in_equilibrium_with": ["O₂ gas at 1000 K and 1 bar", "solid Ba₃Sn₂O₇ from the Materials Project", "solid Ba₂TiO₄ from the Materials Project"]}, "opposite_growth": {"chemical_potentials_from_elements_at_0_K_eV": {"Ti": -4.7}, "in_equilibrium_with": ["elemental Sn", "solid BaTiO₃ from the Materials Project"], "adds_to_formation_energy_eV": 4.2}, "unpaired_electrons": {"+2": 0, "+1": 1, "0": 0, "-4": 0}, "capture_of_a_carrier": {"charge_before": 0, "captures": "electron", "zero_phonon_line_eV": 2.89, "relaxation_energy_eV": 2.42, "mean_phonon_energy_meV": 37, "huang_rhys_factor": 64.9, "classical_barrier_to_nonradiative_capture_eV": 0.02, "emission_peak_if_radiative_eV": null, "emission_width_at_300_K_eV": null}}, "structure": {"cell": {"a": 8.124}, "sites": [["Ba", "8c", 0.25, 0.25, 0.25], ["Ti", "4a", 0, 0, 0], ["Sn", "4b", 0.5, 0.5, 0.5], ["O", "24e", 0.2441, 0, 0]], "relaxed_in": "r²SCAN", "starting_structure": "a calculated one from the Alexandria database"}, "ground_state": {"method": "r²SCAN", "program": "our DFT code", "energy_above_hull_meV_per_atom": 0, "magnetic_order": "none"}, "notes_on_the_results": {"notes": ["Charges from +4 to −4 were calculated, in a supercell of 60 atoms whose images lie 9.9 Å apart. There, at one mean-value k-point, away from Γ, VASP relaxed 58 defect structures with PBEsol, and then, with r²SCAN, the best at each charge that the defect held. A relaxation stops, often at its first step in the second functional, once it is predicted to gain under 4 meV more in the first or 8 meV in the second, and that gain is counted. One that runs out of steps may have up to 50 meV left. The size correction (after Kumagai and Oba) uses a static permittivity of 30.", "Aligned by the mean electrostatic potential, HSE06's valence-band top lies 0.78 eV below r²SCAN's, and its conduction-band bottom 0.34 eV above r²SCAN's, whose gap is 3.37 eV with the supercell's settings. These values leave out spin–orbit coupling, which hardly changes the ground state's gap. Unless it is said below, a deep level stays put while those edges move, so its depth changes by that edge's shift.", "The level (0/−4) takes more than one electron at once (negative U), and there the charge −1 lies 0.17 eV higher, −2 lies 0.82 eV higher and −3 lies 0.04 eV higher with its hole self-trapped (and its self-interaction taken out).", "At a charge of −4, its 6 nearest O (at first 1.98 Å away) move about 0.2 Å outwards. At a charge of 0, one O atom nearby moves 1.6 Å towards the site, and then has 2 O at 1.48 Å. At a charge of +1, with one unpaired electron and 79% of the atoms' spin on three O, one O atom nearby moves 1.6 Å towards the site, and then has 2 O at 1.37 Å. At a charge of +3, with three unpaired electrons and 78% of the atoms' spin on four O, one O atom nearby moves 1.6 Å, and then has 1 O at 1.31 Å, while one other O atom moves 1.5 Å, and 4 atoms have between them formed 2 O–O bonds of 1.31 Å. At a charge of +4, one O atom nearby moves 1.6 Å towards the site, and then has 2 O at 1.34 to 1.40 Å, while one other O atom moves 1.4 Å, and 5 atoms have between them formed 3 O–O bonds of 1.33 to 1.40 Å.", "At a charge of +2 it or the atoms near it can rearrange, but the best such structure that was found misses being stable by 0.26 eV where it comes nearest: one O atom nearby moves 1.9 Å, into the empty site, and then has 2 O at 1.41 to 1.46 Å, while one other O atom moves 1.3 Å, and 4 atoms have between them formed 3 O–O bonds of 1.41 to 1.46 Å.", "At a charge of 0 the defect can capture an electron from the conduction-band bottom, which frees 2.89 eV. The atoms then move, by 4.1 amu^½ Å in mass-weighted distance, and give 2.42 eV to phonons, so the emission peaks at 0.47 eV. Of that relaxation, 0.27 eV is the correction for the cell's size, mostly for the ions' polarisation beyond it. The motion and its forces are only those within the cell. By the forces that set off that motion, the phonons' mean energy is 37 meV, and so the Huang–Rhys factor is 65. That makes the band 0.71 eV wide at half its height in the cold, and 0.90 eV at 300 K. The two states' parabolas cross 0.02 eV up, which is the classical barrier to capture without light. Any error in HSE06's gap passes into these energies. This capture is at the level (0/−1), 1.59 eV above the valence-band top and 2.89 eV below the conduction-band bottom. That isn't among the levels above, since the state at a charge of −1 misses being stable by 0.17 eV where it comes nearest. In that state, with one unpaired electron and 56% of the atoms' spin on one O, one O atom nearby moves 1.5 Å, and then has 1 O at 1.37 Å. Stiff modes rule the phonons' mean energy, so the Huang–Rhys factor is a lower bound. By these energies so much of what the capture frees goes to phonons that it would hardly give light, so its peak and width are only for information. The electron is taken from its band's edge, though by this method it first traps itself in this crystal, by 0.59 eV, which would lower the zero-phonon line by as much. In our tests in GaN, this method's emission peaks were 0.15 to 0.9 eV too low.", "At a charge of −2 or above, the vacancy's holes can bond the anions around it in many ways. So further starting structures brought those anions together, or moved one towards the empty site. The most promising new structures, if any, were also relaxed in r²SCAN, and count where it finds them clearly lower. A still lower one isn't ruled out. The spin isn't settled, since with one unpaired electron the charge of +3 lies only about 0.08 eV higher than with three.", "At a charge of +3, but for the move of the valence-band top to HSE06's, holes are bound hardly more deeply than in the perfect crystal, if at all, and may lie on the host. So that charge isn't counted. The closed shell at a charge of +2 came out unstable beside a stable open one, from whose structure it wasn't started. So a lower form or spin of it may have been missed, and its energy and levels aren't settled. With the Fermi level at the conduction-band bottom, Sn on Ti's site and a distant vacancy of Sn together cost 2.2 eV less, so there this vacancy may turn into such a pair. Whether a charge more positive than +2 is stable isn't known, since that turns on an energy that this method can't give.", "These numbers aren't settled, and are only for information. The charges that came out stable are +4, +3, +1, 0 and −4. With the Fermi level at the valence-band top, the formation energy came out at 3.86 eV at a charge of +3 and 4.85 eV at +2. Counted from the valence-band top, the runs put the level (+4/+3) at 0.71 eV and the level (+3/+1) at 0.73 eV.", "With the Fermi level at the valence-band top, the formation energy is 10.88 eV at a charge of −3. By these runs that charge is never stable.", "O₂ is taken as no richer than at 1000 K and 1 bar, and all else is at 0 K. With the Fermi level less than 1.42 eV below the conduction-band bottom its energy is below zero, so it would form until it had pushed the Fermi level back.", "The size correction reaches 2.1 eV, so the energy at a charge of −4 is less sure. Each charge's spin was chosen at a k-point that splits degenerate levels, and in PBEsol unless another came close there, so a higher one may be the true one. Only the nearest neighbours are listed, so longer bonds may be left out. In such a compound of Ti, HSE06's gap may be too wide as well as too narrow, and the levels' depths err with it. The edges' error also passes into the formation energies of charged states, and of those with a shallow or localised carrier."], "on_the_method": {"known_error": "This sort of defect wasn't checked systematically, but donors' levels deeper than 0.1 eV were 0.4 eV from measured ones on average, and anion vacancies' 0.6 eV; formation energies were 0.5 eV off for Schottky and Frenkel pairs, nearly all in halides, and a like calculation of neutral oxygen vacancies was 0.8 eV off."}}, "run_times": {"this_property": ["Our DFT code, HSE06 single point (10 atoms, 4×4×4 k-mesh): 8 s on 16 vCPUs (AMD EPYC).", "Our DFT code, r²SCAN single point with band energies (10 atoms, 5×5×5 k-mesh, bands at 4 k-points): 8 s on 4 vCPUs (Intel Xeon).", "Our DFT code, r²SCAN DFPT Γ-point phonons, permittivity and Born charges with their ground state (10 atoms, 4×4×4 k-mesh, further k-points of its own for the field's response): 24 s on 4 vCPUs (AMD EPYC).", "pydefect, finite-size charge corrections, 66 runs: 1 to 5 s each on 4 vCPUs, summing to 2.9 min.", "Its runs, timed or not, include those on the perfect crystal, and any on an element, but not those behind its hull of competing phases."]}}